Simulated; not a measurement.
{"formula": "Ca2Ga5Ge", "space_group": "Cmcm", "property": "electric field gradients and quadrupole couplings", "method": {"name": "r²SCAN", "program": "dft", "known_error": "In our tests on 74 crystals, 83 quadrupole couplings of various elements lay typically 10% from the measured ones, and within 25% four times in five, though small ones can be far off."}, "notes": ["The gradients are for atoms at rest. Vzz is the tensor's principal value of largest size. A coupling is the size of eQVzz/h, for the isotope's tabulated quadrupole moment Q (Stone, IAEA, INDC(NDS)-0833, 2021). A site's number counts its element's sites in the structure's order."], "caution": "Some of these results are doubtful; see the notes after them.", "values": {"sites": {"Ca1": {"Vzz_1e21_V_per_m2": -0.71, "asymmetry": 0.74, "isotope": "43Ca", "quadrupole_coupling_size_MHz": 0.699, "highest_NQR_line_MHz": 0.141}, "Ca2": {"Vzz_1e21_V_per_m2": 0.8, "asymmetry": 0.58, "isotope": "43Ca", "quadrupole_coupling_size_MHz": 0.79, "highest_NQR_line_MHz": 0.163}, "Ga1": {"Vzz_1e21_V_per_m2": -6.6, "asymmetry": 0.76, "Vzz_axis": "along c", "isotope": "69Ga", "quadrupole_coupling_size_MHz": 27.3, "highest_NQR_line_MHz": 14.9}, "Ga2": {"Vzz_1e21_V_per_m2": 8.94, "asymmetry": 0.76, "Vzz_axis": "at 71° to its shortest bond (to Ga)", "isotope": "69Ga", "quadrupole_coupling_size_MHz": 37.0, "highest_NQR_line_MHz": 20.2}, "Ga3": {"Vzz_1e21_V_per_m2": 1.91, "asymmetry": 0.54, "Vzz_axis": "at 39° to its shortest bond (to Ge)", "isotope": "69Ga", "quadrupole_coupling_size_MHz": 7.91, "highest_NQR_line_MHz": 4.14}, "Ge": {"Vzz_1e21_V_per_m2": -7.36, "asymmetry": 0.26, "isotope": "73Ge", "quadrupole_coupling_size_MHz": 34.9, "highest_NQR_line_MHz": 5.78}}}, "structure": {"cell": {"a": 4.388, "b": 17.508, "c": 8.641}, "sites": [["Ca", "4a", 0, 0, 0], ["Ca", "4c", 0, 0.1966, 0.25], ["Ga", "4c", 0, 0.4258, 0.25], ["Ga", "8f", 0, 0.1906, 0.6047], ["Ga", "8f", 0, 0.3553, 0.5068], ["Ge", "4c", 0, 0.5672, 0.25]], "relaxed_in": "r²SCAN", "starting_structure": "a calculated one from the Alexandria database"}, "ground_state": {"method": "r²SCAN", "program": "dft", "energy_above_hull_meV_per_atom": 41, "magnetic_order": "none"}, "notes_on_the_results": {"notes": ["By Löwdin's projections, Ga1's p orbital along the axis of Vzz holds 0.78 electrons, and the two across it 0.66 each on average; Ga2's p orbital along the axis of Vzz holds 0.59 electrons, and the two across it 0.75 each on average; Ga3's p orbital along the axis of Vzz holds 0.75 electrons, and the two across it 0.78 each on average. These counts move charge from anions to cations, so they compare only between sites with like neighbours, and to about 0.03 electron. In our tests an imbalance of under 0.2 electron followed the gradient poorly.", "At Ca1, Ca2 and Ge, a coarser mesh of k-points may change the gradient by up to a quarter, or by 0.04 × 10²¹ V/m² where it is small."]}, "run_times": {"this_property": ["r²SCAN single point with electric field gradients, 2 runs (16 atoms): 17 s (270 k-points) and 18 s (600 k-points) on 16 vCPUs.", "r²SCAN single point (16 atoms, 270 k-points): 22 s on 16 vCPUs (Intel Xeon).", "Together these used 15 vCPU-minutes."]}}